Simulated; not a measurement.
{"material": "RhPb₂ on 3C-SiC(001)", "family": "contacts to silicon carbide", "design": {"semiconductor": "3C-SiC", "face": "(001)", "contact": "RhPb2"}, "name": "RhPb₂ on 3C-SiC(001)", "semiconductor": "3C-SiC", "semiconductor_face": "(001)", "contact": "RhPb2", "contact_structure": "relaxed from COD 1524519", "contact_space_group": "I4/mcm", "spin": "none, so any magnetic order is left out", "terminating_element": null, "segregated_element": null, "method": "Periodic cells of alternating semiconductor and contact, each with two interfaces and its own orientation of the contact, which takes the strain. The learned potential PET-MAD chose each cell's endings and arrangement. Our DFT code then relaxed all but the semiconductor's middle in r²SCAN (PAW, 480 eV). A barrier joins r²SCAN's Fermi level to the bulk's HSE06 band edges through the electrostatic potential in that middle, with spin–orbit coupling in the valence edge. It and the interface energy are means of the cell's two interfaces. The interface energy is against the bulk semiconductor and the strained contact, whose strain energy is the learned potential's, at the chemical potentials given, which are in the middle of any range that is left free, and against the pure element for any added atoms. That with no reservoir has each cell at the potentials that favour it least, of those that the two crystals allow. A relaxation has settled once its forces are under 0.12 eV/Å and the next step promises under 0.03 eV, or once they are under 0.35 eV/Å and two steps have gained under 0.03 eV.", "check_against_measurements": {"summary": "This method failed its comparison with measurements on such contacts. Against 8 published barriers of cleanly laid or reacted contacts on bare 6H-SiC, it was 0.39 eV off (root mean square), and 0.18 eV too high on average. Seven more, on oxygen-covered 3C-SiC, were 0.71 eV too low. Over all 15, the difference between two contacts was 0.51 eV off, which is worse than the 0.41 eV of predicting none, and had the right sign in only 12 of 23 pairs that differ by 0.2 eV or more. Most compounds, and interface energies, are unchecked. The calculated gaps are 0.11 to 0.14 eV under the measured ones in Hara's thesis (Kyoto University). So these values are this method's, and aren't known to be a real contact's.", "properties": {}}, "notes": ["every interface is clean and at 0 K; the search lets the outer 3 to 4 Å of each crystal mix, which for a reactive metal can take up most or all of the contact, as that may be only 11 Å thick", "the search is short and can miss the lowest arrangement, and the barriers have no image lowering or band bending", "the k-mesh is shifted to leave out the zone's centre, so states at a band's very edge aren't sampled; a negative barrier means that the Fermi level lies in the band, and its size is rough", "VASP supplied the band edges' small steps from the k-mesh to the true extrema, and the spin–orbit shift"], "electron_barrier_eV": 0.78, "hole_barrier_eV": 1.44, "hse06_band_gap_eV": 2.22, "interface_energy_J_per_m2": 1.06, "interface_energy_with_no_reservoir_J_per_m2": 1.55, "values_are": "means over the cells", "cells_without_a_result": 0, "barrier_standard_error_eV": 0.19, "barrier_standard_error_is": "from the 0.27 eV by which such a contact's cells usually scatter", "chemical_potentials_against_the_elements_eV": {"Si": -0.36, "C": -0.36, "Rh": -0.17, "Pb": -0.08}, "cells": [{"contact_face": "(110)", "contact_strains_percent": [4.6, -2.9], "area_angstrom2": 56.9, "formula": "C60Pb24Rh18Si67", "electron_barrier_eV": 0.71, "hole_barrier_eV": 1.51, "interface_energy_J_per_m2": 0.94, "k_mesh": [4, 4, 1], "largest_force_eV_per_angstrom": 0.051, "relaxation_settled": true, "thickest_mixed_layer_angstrom": 0.4, "contact_atoms": 42, "contact_atoms_over_3.6_angstrom_from_the_semiconductors": 26, "structure_from_the_learned_potential": {"lattice_angstrom": [[6.157, 0.0, 0.0], [0.0, 9.236, 0.0], [0.821, -2.416, 40.16]], "species": ["Pb", "Pb", "Pb", "Pb", "Pb", "Pb", "Rh", "Rh", "Rh", "Rh", "Rh", "Si", "Si", "Si", "Si", "Si", "Si", "C", "C", "C", "C", "C", "C", "Si", "Si", "Si", "Si", "Si", "Si", "C", "C", "C", "C", "C", "C", "Si", "Si", "Si", "Si", "Si", "Si", "C", "C", "C", "C", "C", "C", "Si", "Si", "Si", "Si", "Si", "Si", "C", "C", "C", "C", "C", "C", "Si", "Si", "Si", "Si", "Si", "Si", "C", "C", "C", "C", "C", "C", "Si", "Si", "Si", "Si", "Si", "Si", "C", "C", "C", "C", "C", "C", "Si", "Si", "Si", "Si", "Si", "Si", "C", "C", "C", "C", "C", "C", "Si", "Si", "Si", "Si", "Si", "Si", "C", "C", "C", "C", "C", "C", "Si", "Si", "Si", "Si", "Si", "Si", "C", "C", "C", "C", "C", "C", "Si", "Si", "Si", "Si", "Si", "Si", "C", "C", "C", "C", "C", "C", "Si", "Si", "Si", "Si", "Si", "Si", "Rh", "Rh", "Rh", "Rh", "Rh", "Si", "Pb", "Pb", "Pb", "Pb", "Pb", "Pb", "Pb", "Pb", "Rh", "Rh", "Rh", "Rh", "Pb", "Pb", "Pb", "Pb", "Pb", "Pb", "Pb", "Pb", "Rh", "Rh", "Rh", "Rh", "Pb", "Pb"], "cartesian_positions_angstrom": [[3.084, 6.938, -16.928], [3.085, 1.033, -16.779], [0.011, 5.458, -16.809], [0.009, 2.42, -16.611], [0.005, 8.539, -15.205], [3.094, 3.939, -15.165], [3.064, 8.574, -14.738], [4.612, 6.246, -14.459], [1.547, 6.233, -14.457], [4.623, 1.614, -13.919], [1.529, 1.616, -13.918], [-0.001, 6.176, -12.691], [3.079, 6.201, -12.674], [3.08, 0.148, -12.557], [6.156, 2.9, -12.546], [3.075, 2.871, -12.491], [6.154, 0.247, -12.483], [6.156, 4.591, -11.581], [3.078, 4.584, -11.571], [6.156, 7.763, -11.559], [3.078, 7.736, -11.516], [3.078, 1.51, -11.235], [6.157, 1.577, -11.207], [4.618, 4.605, -10.44], [1.537, 4.606, -10.441], [1.537, 7.725, -10.416], [4.619, 7.726, -10.416], [1.542, 1.542, -10.203], [4.613, 1.541, -10.203], [4.621, 6.158, -9.344], [1.534, 6.158, -9.344], [1.543, 3.133, -9.231], [4.613, 3.132, -9.232], [1.537, 9.197, -9.217], [4.619, 9.197, -9.216], [3.078, 6.159, -8.221], [6.156, 6.157, -8.217], [-0.0, 3.114, -8.155], [3.078, 3.118, -8.15], [3.078, 9.21, -8.145], [6.157, 9.21, -8.142], [-0.0, 1.546, -7.085], [3.078, 1.546, -7.085], [0.0, 4.646, -7.079], [-0.001, 7.671, -7.077], [3.078, 4.65, -7.078], [3.078, 7.672, -7.079], [4.618, 1.543, -5.993], [1.539, 1.543, -5.992], [4.617, 7.684, -5.989], [4.618, 4.633, -5.989], [1.539, 7.683, -5.99], [1.539, 4.634, -5.989], [1.539, 3.085, -4.904], [1.539, 6.159, -4.891], [1.539, -0.003, -4.906], [4.617, 3.085, -4.905], [4.618, 6.158, -4.891], [4.618, -0.002, -4.906], [3.079, 0.0, -3.81], [3.079, 3.079, -3.81], [3.079, 6.157, -3.81], [6.157, 0.0, -3.81], [6.157, 3.079, -3.81], [6.157, 6.157, -3.81], [3.079, 1.539, -2.721], [3.079, 4.618, -2.721], [3.079, 7.696, -2.721], [6.157, 1.539, -2.721], [6.157, 4.618, -2.721], [6.157, 7.696, -2.721], [4.618, 7.696, -1.633], [4.618, 1.539, -1.633], [4.618, 4.618, -1.633], [1.539, 7.696, -1.633], [1.539, 1.539, -1.633], [1.539, 4.618, -1.633], [4.618, 0.0, -0.544], [4.618, 3.079, -0.544], [4.618, 6.157, -0.544], [1.539, 0.0, -0.544], [1.539, 3.079, -0.544], [1.539, 6.157, -0.544], [0.0, 6.157, 0.544], [0.0, 0.0, 0.544], [0.0, 3.079, 0.544], [3.079, 6.157, 0.544], [3.079, 0.0, 0.544], [3.079, 3.079, 0.544], [0.0, 7.696, 1.633], [0.0, 1.539, 1.633], [0.0, 4.618, 1.633], [3.079, 7.696, 1.633], [3.079, 1.539, 1.633], [3.079, 4.618, 1.633], [1.539, 4.618, 2.721], [1.539, 7.696, 2.721], [1.539, 1.539, 2.721], [4.618, 4.618, 2.721], [4.618, 7.696, 2.721], [4.618, 1.539, 2.721], [1.539, 6.157, 3.81], [1.539, 0.0, 3.81], [1.539, 3.079, 3.81], [4.618, 6.157, 3.81], [4.618, 0.0, 3.81], [4.618, 3.079, 3.81], [3.08, 3.08, 4.9], [3.08, 6.155, 4.905], [3.08, -0.005, 4.9], [6.156, 3.082, 4.897], [6.156, 6.155, 4.904], [6.156, -0.006, 4.897], [-0.0, 1.538, 5.968], [3.082, 1.538, 5.981], [6.153, 4.619, 6.0], [6.154, 7.691, 5.999], [3.08, 4.618, 6.002], [3.08, 7.692, 6.001], [1.534, 1.537, 7.051], [4.629, 1.536, 7.06], [1.536, 4.614, 7.091], [1.537, 7.694, 7.091], [4.618, 7.692, 7.102], [4.618, 4.617, 7.103], [1.531, 3.059, 8.145], [1.53, 0.013, 8.144], [4.636, 3.056, 8.163], [4.634, 0.015, 8.163], [1.528, 6.153, 8.19], [4.607, 6.154, 8.205], [3.077, 2.972, 9.224], [3.074, 0.097, 9.226], [0.014, 3.022, 9.291], [0.014, 0.05, 9.29], [6.162, 6.153, 9.314], [3.047, 6.151, 9.326], [3.043, 4.464, 11.039], [3.041, 7.836, 11.041], [0.269, 1.532, 11.058], [6.144, 4.537, 11.058], [6.148, 7.766, 11.06], [4.554, 6.153, 11.514], [3.789, 1.529, 11.703], [1.492, 6.148, 12.676], [0.88, 9.185, 13.73], [0.887, 3.105, 13.726], [4.054, 4.463, 13.953], [4.051, 7.824, 13.961], [3.934, 1.528, 15.43], [0.837, 6.149, 15.644], [5.488, 3.83, 16.321], [2.354, 8.494, 16.242], [2.357, 3.8, 16.245], [5.482, 8.464, 16.327], [3.886, 6.149, 17.027], [0.842, 1.527, 17.001], [3.908, 3.078, 18.611], [0.837, 7.705, 18.674], [0.838, 4.584, 18.658], [3.903, 9.22, 18.624], [0.828, 1.504, 20.229], [3.92, 6.166, 20.215], [2.355, 3.85, 20.986], [5.465, 8.447, 21.051], [5.473, 3.846, 21.01], [2.364, 8.444, 21.027], [0.835, 6.172, 21.804], [3.908, 1.524, 21.755]]}, "structure_relaxed_in_r2scan": {"lattice_angstrom": [[6.157, 0.0, 0.0], [0.0, 9.236, 0.0], [0.766, -2.43, 40.046]], "species": ["Pb", "Pb", "Pb", "Pb", "Pb", "Pb", "Rh", "Rh", "Rh", "Rh", "Rh", "Si", "Si", "Si", "Si", "Si", "Si", "C", "C", "C", "C", "C", "C", "Si", "Si", "Si", "Si", "Si", "Si", "C", "C", "C", "C", "C", "C", "Si", "Si", "Si", "Si", "Si", "Si", "C", "C", "C", "C", "C", "C", "Si", "Si", "Si", "Si", "Si", "Si", "C", "C", "C", "C", "C", "C", "Si", "Si", "Si", "Si", "Si", "Si", "C", "C", "C", "C", "C", "C", "Si", "Si", "Si", "Si", "Si", "Si", "C", "C", "C", "C", "C", "C", "Si", "Si", "Si", "Si", "Si", "Si", "C", "C", "C", "C", "C", "C", "Si", "Si", "Si", "Si", "Si", "Si", "C", "C", "C", "C", "C", "C", "Si", "Si", "Si", "Si", "Si", "Si", "C", "C", "C", "C", "C", "C", "Si", "Si", "Si", "Si", "Si", "Si", "C", "C", "C", "C", "C", "C", "Si", "Si", "Si", "Si", "Si", "Si", "Rh", "Rh", "Rh", "Rh", "Rh", "Si", "Pb", "Pb", "Pb", "Pb", "Pb", "Pb", "Pb", "Pb", "Rh", "Rh", "Rh", "Rh", "Pb", "Pb", "Pb", "Pb", "Pb", "Pb", "Pb", "Pb", "Rh", "Rh", "Rh", "Rh", "Pb", "Pb"], "cartesian_positions_angstrom": [[3.094, 6.94, -16.928], [3.09, 1.028, -16.868], [-0.003, 5.466, -16.826], [0.001, 2.378, -16.702], [0.016, 8.57, -15.231], [3.084, 3.935, -15.181], [3.056, 8.601, -14.778], [4.607, 6.24, -14.477], [1.552, 6.227, -14.474], [4.622, 1.624, -13.905], [1.532, 1.629, -13.894], [-0.001, 6.152, -12.696], [3.081, 6.193, -12.68], [3.086, 0.138, -12.558], [6.154, 2.901, -12.527], [3.081, 2.873, -12.478], [6.149, 0.246, -12.482], [6.157, 4.584, -11.573], [3.078, 4.579, -11.567], [6.157, 7.755, -11.572], [3.081, 7.733, -11.525], [3.077, 1.5, -11.23], [6.156, 1.568, -11.197], [4.618, 4.598, -10.437], [1.539, 4.6, -10.436], [1.536, 7.721, -10.424], [4.622, 7.718, -10.421], [1.543, 1.533, -10.199], [4.612, 1.536, -10.198], [4.623, 6.152, -9.344], [1.535, 6.157, -9.344], [1.544, 3.125, -9.232], [4.613, 3.126, -9.23], [1.539, 9.189, -9.219], [4.618, 9.19, -9.221], [3.079, 6.155, -8.222], [6.157, 6.154, -8.218], [0.001, 3.107, -8.157], [3.077, 3.112, -8.151], [3.079, 9.204, -8.147], [6.156, 9.205, -8.147], [-0.0, 1.54, -7.087], [3.078, 1.541, -7.088], [-0.001, 4.639, -7.082], [0.001, 7.668, -7.079], [3.079, 4.644, -7.08], [3.077, 7.667, -7.081], [4.617, 1.539, -5.994], [1.54, 1.54, -5.994], [4.617, 7.68, -5.991], [4.618, 4.632, -5.989], [1.539, 7.68, -5.988], [1.539, 4.631, -5.991], [1.539, 3.082, -4.905], [1.539, 6.155, -4.891], [1.539, -0.004, -4.906], [4.618, 3.081, -4.906], [4.618, 6.157, -4.891], [4.618, -0.005, -4.906], [3.079, 0.0, -3.81], [3.079, 3.079, -3.81], [3.079, 6.157, -3.81], [6.157, 0.0, -3.81], [6.157, 3.079, -3.81], [6.157, 6.157, -3.81], [3.079, 1.539, -2.721], [3.079, 4.618, -2.721], [3.079, 7.696, -2.721], [6.157, 1.539, -2.721], [6.157, 4.618, -2.721], [6.157, 7.696, -2.721], [4.618, 7.696, -1.633], [4.618, 1.539, -1.633], [4.618, 4.618, -1.633], [1.539, 7.696, -1.633], [1.539, 1.539, -1.633], [1.539, 4.618, -1.633], [4.618, 0.0, -0.544], [4.618, 3.079, -0.544], [4.618, 6.157, -0.544], [1.539, 0.0, -0.544], [1.539, 3.079, -0.544], [1.539, 6.157, -0.544], [0.0, 6.157, 0.544], [0.0, 0.0, 0.544], [0.0, 3.079, 0.544], [3.079, 6.157, 0.544], [3.079, 0.0, 0.544], [3.079, 3.079, 0.544], [0.0, 7.696, 1.633], [0.0, 1.539, 1.633], [0.0, 4.618, 1.633], [3.079, 7.696, 1.633], [3.079, 1.539, 1.633], [3.079, 4.618, 1.633], [1.539, 4.618, 2.721], [1.539, 7.696, 2.721], [1.539, 1.539, 2.721], [4.618, 4.618, 2.721], [4.618, 7.696, 2.721], [4.618, 1.539, 2.721], [1.539, 6.157, 3.81], [1.539, 0.0, 3.81], [1.539, 3.079, 3.81], [4.618, 6.157, 3.81], [4.618, 0.0, 3.81], [4.618, 3.079, 3.81], [3.081, 3.081, 4.9], [3.08, 6.157, 4.906], [3.081, -0.002, 4.901], [6.156, 3.079, 4.898], [6.157, 6.157, 4.9], [6.156, 0.0, 4.898], [-0.004, 1.54, 5.981], [3.082, 1.54, 5.984], [6.154, 4.618, 5.988], [6.153, 7.697, 5.988], [3.08, 4.616, 5.999], [3.08, 7.699, 5.998], [1.538, 1.539, 7.062], [4.619, 1.539, 7.076], [1.532, 4.611, 7.077], [1.532, 7.703, 7.076], [4.624, 7.696, 7.094], [4.624, 4.618, 7.094], [1.529, 3.062, 8.155], [1.527, 0.016, 8.155], [4.629, 3.067, 8.172], [4.627, 0.01, 8.173], [1.525, 6.158, 8.152], [4.617, 6.158, 8.186], [3.074, 3.116, 9.235], [3.071, -0.038, 9.237], [0.008, 3.033, 9.293], [0.006, 0.045, 9.292], [6.182, 6.156, 9.292], [3.039, 6.157, 9.265], [2.996, 4.613, 11.057], [2.996, 7.702, 11.06], [0.184, 1.537, 11.083], [6.215, 4.528, 11.075], [6.206, 7.786, 11.076], [4.647, 6.154, 11.418], [3.613, 1.541, 11.598], [1.408, 6.157, 12.732], [0.823, 9.17, 13.706], [0.788, 3.124, 13.707], [3.964, 4.438, 13.868], [3.988, 7.863, 13.879], [3.903, 1.527, 15.36], [0.773, 6.144, 15.628], [5.422, 3.828, 16.212], [2.298, 8.534, 16.188], [2.286, 3.76, 16.154], [5.438, 8.455, 16.261], [3.789, 6.132, 16.921], [0.772, 1.533, 16.953], [3.843, 3.079, 18.515], [0.788, 7.692, 18.572], [0.783, 4.565, 18.577], [3.841, 9.201, 18.525], [0.78, 1.513, 20.163], [3.855, 6.148, 20.112], [2.292, 3.861, 20.889], [5.412, 8.422, 20.837], [5.405, 3.869, 20.854], [2.285, 8.42, 20.86], [0.769, 6.164, 21.721], [3.864, 1.504, 21.637]]}}, {"contact_face": "(001)", "contact_strains_percent": [2.4, 2.4], "area_angstrom2": 47.4, "formula": "C55Pb16Rh13Si61", "electron_barrier_eV": 0.84, "hole_barrier_eV": 1.38, "interface_energy_J_per_m2": 1.18, "rough_electron_barriers_at_the_semiconductors_upper_and_lower_faces_from_the_field_in_its_middle_eV": [0.76, 0.93], "k_mesh": [4, 4, 1], "largest_force_eV_per_angstrom": 0.119, "relaxation_settled": true, "thickest_mixed_layer_angstrom": 0.0, "contact_atoms": 29, "contact_atoms_over_3.6_angstrom_from_the_semiconductors": 17, "structure_from_the_learned_potential": {"lattice_angstrom": [[3.079, 6.157, 0.0], [-6.157, 3.079, 0.0], [3.244, 1.314, 39.746]], "species": ["Rh", "Rh", "Pb", "Pb", "Pb", "Pb", "Rh", "Rh", "Rh", "Si", "Si", "Si", "Si", "Si", "Si", "C", "C", "C", "C", "C", "Si", "Si", "Si", "Si", "Si", "C", "C", "C", "C", "C", "Si", "Si", "Si", "Si", "Si", "C", "C", "C", "C", "C", "Si", "Si", "Si", "Si", "Si", "C", "C", "C", "C", "C", "Si", "Si", "Si", "Si", "Si", "C", "C", "C", "C", "C", "Si", "Si", "Si", "Si", "Si", "C", "C", "C", "C", "C", "Si", "Si", "Si", "Si", "Si", "C", "C", "C", "C", "C", "Si", "Si", "Si", "Si", "Si", "C", "C", "C", "C", "C", "Si", "Si", "Si", "Si", "Si", "C", "C", "C", "C", "C", "Si", "Si", "Si", "Si", "Si", "C", "C", "C", "C", "C", "Si", "Si", "Si", "Si", "Si", "C", "C", "C", "C", "C", "Si", "Si", "Si", "Si", "Si", "Rh", "Rh", "Rh", "Rh", "Pb", "Pb", "Pb", "Pb", "Rh", "Rh", "Pb", "Pb", "Pb", "Pb", "Rh", "Rh", "Pb", "Pb", "Pb", "Pb"], "cartesian_positions_angstrom": [[-4.064, 6.318, -17.501], [-2.337, 1.663, -17.564], [-2.745, 4.171, -16.321], [0.097, 1.532, -16.234], [0.402, 5.081, -15.962], [-2.394, 7.358, -15.535], [-4.562, 6.093, -14.347], [-1.494, 2.853, -14.344], [-4.433, 3.285, -14.32], [1.333, 6.737, -13.951], [0.057, 3.062, -12.587], [-6.036, 3.114, -12.582], [-2.948, 6.144, -12.568], [-3.031, 3.059, -12.533], [-0.4, 6.176, -12.49], [-3.075, 7.722, -11.474], [-0.022, 4.61, -11.47], [0.026, 1.549, -11.429], [-3.056, 4.606, -11.43], [-0.034, 7.708, -11.399], [1.533, 4.636, -10.401], [-1.536, 1.532, -10.365], [-4.602, 4.628, -10.352], [-1.537, 4.601, -10.342], [-1.563, 7.722, -10.332], [1.543, 3.099, -9.277], [1.538, 6.155, -9.272], [-1.544, 6.16, -9.26], [-1.538, 3.068, -9.256], [-4.623, 3.097, -9.243], [0.005, 3.081, -8.177], [-0.001, 6.159, -8.177], [-3.083, 6.164, -8.174], [3.072, 6.164, -8.169], [-3.078, 3.08, -8.167], [0.0, 4.621, -7.083], [-3.079, 4.623, -7.08], [-3.08, 7.702, -7.078], [-0.002, 1.545, -7.078], [-0.0, 7.696, -7.079], [-1.539, 4.621, -5.992], [-1.54, 7.698, -5.99], [-1.54, 1.542, -5.989], [1.538, 4.619, -5.99], [-4.618, 4.62, -5.99], [-4.618, 3.08, -4.9], [1.539, 3.08, -4.9], [1.539, 6.158, -4.9], [-1.54, 3.081, -4.9], [-1.54, 6.159, -4.9], [0.0, 6.157, -3.81], [-3.079, 3.079, -3.81], [-3.079, 6.157, -3.81], [0.0, 0.0, -3.81], [0.0, 3.079, -3.81], [-3.079, 1.539, -2.721], [-3.079, 4.618, -2.721], [-3.079, 7.696, -2.721], [0.0, 1.539, -2.721], [0.0, 4.618, -2.721], [1.539, 4.618, -1.633], [-1.539, 1.539, -1.633], [-1.539, 4.618, -1.633], [-1.539, 7.696, -1.633], [-4.618, 4.618, -1.633], [1.539, 6.157, -0.544], [-1.539, 3.079, -0.544], [-1.539, 6.157, -0.544], [-4.618, 3.079, -0.544], [1.539, 3.079, -0.544], [-3.079, 6.157, 0.544], [0.0, 0.0, 0.544], [0.0, 3.079, 0.544], [0.0, 6.157, 0.544], [-3.079, 3.079, 0.544], [-3.079, 7.696, 1.633], [0.0, 1.539, 1.633], [0.0, 4.618, 1.633], [-3.079, 1.539, 1.633], [-3.079, 4.618, 1.633], [-1.539, 4.618, 2.721], [-1.539, 7.696, 2.721], [-4.618, 4.618, 2.721], [1.539, 4.618, 2.721], [-1.539, 1.539, 2.721], [-1.539, 6.157, 3.81], [-4.618, 3.079, 3.81], [1.539, 3.079, 3.81], [1.539, 6.157, 3.81], [-1.539, 3.079, 3.81], [0.0, 3.076, 4.9], [0.0, 6.156, 4.899], [-3.078, 3.078, 4.902], [-3.078, 6.155, 4.9], [0.001, -0.003, 4.9], [0.0, 4.616, 5.985], [-3.075, 7.693, 5.991], [-3.081, 4.617, 5.993], [-3.075, 1.538, 5.992], [-0.002, 1.535, 5.992], [1.538, 4.618, 7.075], [-1.536, 4.613, 7.078], [-1.534, 7.688, 7.084], [-4.622, 4.615, 7.086], [-1.537, 1.536, 7.089], [1.529, 3.089, 8.166], [-1.525, 6.142, 8.174], [1.532, 6.147, 8.178], [-1.532, 3.081, 8.178], [-4.621, 3.07, 8.176], [-3.08, 6.158, 9.232], [3.07, 6.149, 9.263], [-3.075, 3.058, 9.258], [0.004, 3.106, 9.28], [0.007, 6.131, 9.291], [-3.099, 4.617, 10.299], [-0.016, 1.564, 10.326], [-3.064, 7.676, 10.33], [0.009, 7.661, 10.364], [0.018, 4.616, 10.451], [-4.64, 4.609, 11.436], [-1.602, 4.723, 11.461], [-1.525, 1.572, 11.502], [-1.536, 7.696, 11.505], [1.633, 4.527, 11.562], [-2.867, 3.183, 12.792], [2.964, 6.198, 12.841], [-4.528, 5.944, 13.24], [-1.687, 6.192, 13.241], [0.694, 6.965, 14.312], [-0.648, 3.827, 14.306], [-4.303, 3.918, 15.043], [-3.256, 7.519, 15.114], [-0.861, 7.722, 16.497], [0.917, 3.059, 16.472], [0.686, 5.578, 17.687], [-5.509, 3.437, 17.989], [-1.73, 2.893, 17.641], [-2.786, 5.891, 17.898], [-0.806, 7.467, 19.348], [0.746, 2.869, 19.313], [-3.876, 3.947, 20.835], [-0.829, 4.909, 20.61], [-3.391, 7.616, 20.696], [-1.339, 1.483, 20.831]]}, "structure_relaxed_in_r2scan": {"lattice_angstrom": [[3.079, 6.157, 0.0], [-6.157, 3.079, 0.0], [3.274, 1.253, 39.69]], "species": ["Rh", "Rh", "Pb", "Pb", "Pb", "Pb", "Rh", "Rh", "Rh", "Si", "Si", "Si", "Si", "Si", "Si", "C", "C", "C", "C", "C", "Si", "Si", "Si", "Si", "Si", "C", "C", "C", "C", "C", "Si", "Si", "Si", "Si", "Si", "C", "C", "C", "C", "C", "Si", "Si", "Si", "Si", "Si", "C", "C", "C", "C", "C", "Si", "Si", "Si", "Si", "Si", "C", "C", "C", "C", "C", "Si", "Si", "Si", "Si", "Si", "C", "C", "C", "C", "C", "Si", "Si", "Si", "Si", "Si", "C", "C", "C", "C", "C", "Si", "Si", "Si", "Si", "Si", "C", "C", "C", "C", "C", "Si", "Si", "Si", "Si", "Si", "C", "C", "C", "C", "C", "Si", "Si", "Si", "Si", "Si", "C", "C", "C", "C", "C", "Si", "Si", "Si", "Si", "Si", "C", "C", "C", "C", "C", "Si", "Si", "Si", "Si", "Si", "Rh", "Rh", "Rh", "Rh", "Pb", "Pb", "Pb", "Pb", "Rh", "Rh", "Pb", "Pb", "Pb", "Pb", "Rh", "Rh", "Pb", "Pb", "Pb", "Pb"], "cartesian_positions_angstrom": [[-4.053, 6.357, -17.524], [-2.337, 1.64, -17.509], [-2.728, 4.21, -16.316], [0.116, 1.517, -16.223], [0.437, 5.102, -15.985], [-2.346, 7.354, -15.446], [-4.594, 6.156, -14.361], [-1.513, 2.825, -14.329], [-4.41, 3.348, -14.318], [1.336, 6.699, -13.934], [0.043, 3.055, -12.576], [-6.012, 3.104, -12.562], [-2.956, 6.138, -12.558], [-3.048, 3.048, -12.505], [-0.399, 6.161, -12.465], [-3.073, 7.716, -11.474], [-0.025, 4.597, -11.467], [0.026, 1.544, -11.431], [-3.058, 4.598, -11.427], [-0.034, 7.699, -11.393], [1.536, 4.631, -10.395], [-1.535, 1.523, -10.356], [-4.603, 4.622, -10.346], [-1.54, 4.59, -10.333], [-1.562, 7.716, -10.321], [1.546, 3.094, -9.277], [1.537, 6.149, -9.269], [-1.543, 6.153, -9.26], [-1.539, 3.06, -9.25], [-4.625, 3.091, -9.239], [0.006, 3.077, -8.175], [-0.0, 6.155, -8.174], [-3.081, 6.159, -8.172], [3.071, 6.159, -8.165], [-3.079, 3.075, -8.162], [0.001, 4.616, -7.083], [-3.08, 4.619, -7.079], [-3.08, 7.697, -7.078], [-0.001, 1.542, -7.079], [-0.0, 7.692, -7.078], [-1.539, 4.619, -5.991], [-1.54, 7.695, -5.989], [-1.539, 1.54, -5.989], [1.538, 4.618, -5.99], [-4.619, 4.617, -5.989], [-4.618, 3.078, -4.899], [1.539, 3.078, -4.899], [1.539, 6.157, -4.899], [-1.54, 3.079, -4.899], [-1.539, 6.157, -4.899], [0.0, 6.157, -3.81], [-3.079, 3.079, -3.81], [-3.079, 6.157, -3.81], [0.0, 0.0, -3.81], [0.0, 3.079, -3.81], [-3.079, 1.539, -2.721], [-3.079, 4.618, -2.721], [-3.079, 7.696, -2.721], [0.0, 1.539, -2.721], [0.0, 4.618, -2.721], [1.539, 4.618, -1.633], [-1.539, 1.539, -1.633], [-1.539, 4.618, -1.633], [-1.539, 7.696, -1.633], [-4.618, 4.618, -1.633], [1.539, 6.157, -0.544], [-1.539, 3.079, -0.544], [-1.539, 6.157, -0.544], [-4.618, 3.079, -0.544], [1.539, 3.079, -0.544], [-3.079, 6.157, 0.544], [0.0, 0.0, 0.544], [0.0, 3.079, 0.544], [0.0, 6.157, 0.544], [-3.079, 3.079, 0.544], [-3.079, 7.696, 1.633], [0.0, 1.539, 1.633], [0.0, 4.618, 1.633], [-3.079, 1.539, 1.633], [-3.079, 4.618, 1.633], [-1.539, 4.618, 2.721], [-1.539, 7.696, 2.721], [-4.618, 4.618, 2.721], [1.539, 4.618, 2.721], [-1.539, 1.539, 2.721], [-1.539, 6.157, 3.81], [-4.618, 3.079, 3.81], [1.539, 3.079, 3.81], [1.539, 6.157, 3.81], [-1.539, 3.079, 3.81], [-0.001, 3.078, 4.897], [-0.0, 6.16, 4.897], [-3.08, 3.08, 4.899], [-3.08, 6.157, 4.898], [0.0, -0.001, 4.898], [-0.002, 4.619, 5.982], [-3.079, 7.695, 5.99], [-3.083, 4.62, 5.991], [-3.079, 1.543, 5.992], [-0.004, 1.537, 5.991], [1.533, 4.624, 7.07], [-1.539, 4.617, 7.071], [-1.539, 7.694, 7.081], [-4.624, 4.62, 7.08], [-1.541, 1.542, 7.084], [1.525, 3.094, 8.16], [-1.532, 6.143, 8.167], [1.526, 6.154, 8.171], [-1.536, 3.088, 8.172], [-4.622, 3.078, 8.168], [-3.086, 6.164, 9.223], [3.064, 6.157, 9.248], [-3.076, 3.069, 9.249], [-0.0, 3.113, 9.272], [-0.003, 6.143, 9.281], [-3.108, 4.621, 10.3], [-0.019, 1.569, 10.319], [-3.068, 7.685, 10.306], [0.001, 7.681, 10.355], [0.01, 4.629, 10.442], [-4.657, 4.605, 11.436], [-1.61, 4.723, 11.457], [-1.531, 1.55, 11.496], [-1.547, 7.726, 11.478], [1.634, 4.565, 11.536], [-2.852, 3.192, 12.82], [3.028, 6.181, 12.873], [-4.498, 5.973, 13.231], [-1.691, 6.241, 13.222], [0.708, 6.929, 14.31], [-0.615, 3.802, 14.299], [-4.261, 3.942, 15.08], [-3.227, 7.546, 15.151], [-0.831, 7.716, 16.54], [0.941, 3.075, 16.53], [0.684, 5.599, 17.682], [-5.531, 3.404, 17.981], [-1.676, 2.903, 17.605], [-2.788, 5.852, 17.918], [-0.845, 7.418, 19.35], [0.77, 2.803, 19.344], [-3.852, 3.907, 20.781], [-0.808, 4.883, 20.592], [-3.394, 7.599, 20.698], [-1.346, 1.491, 20.817]]}}], "notes_on_the_results": {"notes": ["the search could add or remove atoms at the chemical potentials given, as if from a reservoir, and the interface energy includes what that gained; had the two crystals been their only source, with pure elements left over, the same cells would give 1.55 J/m², or less if those elements reacted in turn"]}, "run_times": ["structure search with the learned potential PET-MAD, 2 runs (145 to 169 atoms): 742 to 804 s each on 16 vCPUs (AMD EPYC).", "r²SCAN relaxation in our DFT code, 2 runs (145 to 169 atoms): 106 to 361 s each on 16 vCPUs (Intel Xeon).", "r²SCAN single point in our DFT code (169 atoms): 969 s on 16 vCPUs (Intel Xeon).", "r²SCAN single point in our DFT code (145 atoms): 146 s on 16 vCPUs (Intel Xeon)."]}